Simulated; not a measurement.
{"formula": "ZrPdGe", "space_group": "Pnma", "property": "band gap", "method": {"name": "HSE06, without phonons or spin–orbit coupling", "program": "dft", "known_error": "In our tests HSE06 closed several narrow gaps, of up to 0.3 eV, and an optical one of 0.75 eV. A zero can also be false where the real crystal has a lower symmetry."}, "structure": {"cell": {"a": 6.708, "b": 3.962, "c": 7.736}, "sites": [["Zr", "4c", 0.0299, 0.25, 0.1849], ["Pd", "4c", 0.1412, 0.25, 0.5614], ["Ge", "4c", 0.2522, 0.25, 0.8773]], "relaxed_in": "r²SCAN", "starting_structure": "a calculated one from the Materials Project"}, "values": {"band_gap_eV": 0.0}, "ground_state": {"method": "r²SCAN", "program": "dft", "energy_above_hull_meV_per_atom": 0, "band_gap_eV": 0.0, "magnetic_order": "none"}, "notes_on_the_results": {"notes": ["The valence and conduction bands overlap, by at least 0.29 eV."]}, "run_times": {"this_property": ["HSE06 single point with band energies (12 atoms, 72 k-points, bands at 9 k-points): 3.1 min on 16 vCPUs (AMD EPYC)."]}}